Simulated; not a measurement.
{"material": "TiAl(101) on Sb₂O₃(100) (valentinite structure)", "family": "metal films on ceramics with which they would react", "design": {"metal": "TiAl(101)", "substrate": "Sb2O3(100)"}, "interface": "TiAl(101) on Sb₂O₃(100) (valentinite structure)", "metal_structure": "L1₀", "model": "A clean film on a clean face, at 0 K. It is strained to a common cell with at least six of its atoms to a layer, and never to a smaller one or a multiple of that, even where the two lattices match, so it usually meets the face at many different sites. The work of adhesion is the work to part them, or twice the metal's surface energy if that is less. The contact angle follows from it by the Young–Dupré equation.", "method": "r²SCAN+rVV10 with PAW at 450 eV, in the DFT code. The learned potential PET-MAD searched for the face's reconstruction and the film's placing, and DFT relaxed the lowest that it found, with the ceramic's lower half held and the film's outer layers rigid. There is no dipole correction. Each material's crystal and surface energy, and an insulator's band edges, were calculated once beforehand, and aren't among this design's timed runs.", "check_against_measurements": {"summary": "This method failed its check. On 45 pairs that would react, changes in the work of adhesion were 1.3 J/m² from those of liquid drops, mostly read at second hand, where 0.45 was allowed and predicting none gives 0.94. Under half of the large changes had the right sign. The drops' works were divided by 0.78, for temperature. A real drop lies on the products of its reaction, while this film lies on the unreacted crystal. The angle was not scored, and the height and any barrier are unchecked.", "properties": {}}, "warnings": ["A barrier below about 1 eV may be no barrier at all, since r²SCAN's Fermi level stops near its own conduction edge, which lies up to 0.8 eV below HSE06's.", "The film is perfectly ordered, and none of its elements is let gather at a face. Its contact angle is only formal."], "work_of_adhesion_J_per_m2": 0.81, "work_to_part_J_per_m2": 0.81, "work_to_part_before_sides_relax_J_per_m2": 1.87, "work_to_part_by_PET_MAD_J_per_m2": 0.5, "contact_angle_degrees": 127, "metal_surface_energy_J_per_m2": 2.05, "ceramic_surface_energy_mean_of_both_faces_J_per_m2": 0.27, "first_layer_above_highest_ceramic_atom_angstrom": 2.13, "first_layer_to_nearest_ceramic_atom": {"Al–Sb": {"least_angstrom": 2.83, "mean_angstrom": 3.55}, "Al–O": {"least_angstrom": 3.0, "mean_angstrom": 3.53}, "Ti–Sb": {"least_angstrom": 2.54, "mean_angstrom": 3.4}, "Ti–O": {"least_angstrom": 1.84, "mean_angstrom": 3.4}}, "in_the_top_angstrom_of_a_cell_of_the_bare_face": "2 Sb and 4 O", "area_angstrom2": 133.3, "film_principal_strains": [0.0028, -0.0397], "angle_as_laid_between_film_shortest_in_plane_bond_and_face_shortest_repeat_degrees": 0.0, "k_mesh": [5, 1, 1], "electron_barrier_with_HSE06_edges_eV": 0.87, "ceramic_HSE06_gap_on_its_mesh_eV": 2.91, "barrier_range_over_the_middle_atoms_eV": 1.1, "barrier_definition": "The bulk's HSE06 conduction edge, lined up on the electrostatic potential at the slab's middle atoms, less the slab's r²SCAN+rVV10 Fermi level. The range is the span of those atoms' line-ups. That span is between single sites of a thin, relaxed slab, and isn't the mean's error. In 173 test designs the innermost atoms alone moved the mean by at most about 0.25 eV.", "bulk_HSE06_and_r2SCAN_edges_seconds_on_16_CPUs": 100, "crystals": ["Sb₂O₃ is indexed in Pccn, with a = 4.893 Å, b = 12.367 Å, c = 5.390 Å, as DFT relaxed it. It started from the Crystallography Open Database's entry 9007587, which PET-MAD relaxed first.", "TiAl is indexed in P4/mmm, with a = 2.806 Å, c = 4.057 Å, as DFT relaxed it. It started from the Materials Project's entry mp-1953, which PET-MAD relaxed first."], "structure_relaxed_by_PET_MAD": {"cell_angstrom": [[0.0, 5.39, 0.0], [-24.733, 0.0, 0.0], [0.0, 0.0, 29.835]], "elements": ["Sb", "Sb", "Sb", "Sb", "O", "O", "O", "O", "O", "O", "O", "O", "O", "O", "O", "O", "Sb", "Sb", "Sb", "Sb", "Sb", "Sb", "Sb", "Sb", "O", "O", "O", "O", "O", "O", "O", "O", "O", "O", "O", "O", "Sb", "Sb", "Sb", "Sb", "Sb", "Sb", "Sb", "Sb", "O", "O", "O", "O", "O", "O", "O", "O", "O", "O", "O", "O", "Sb", "Sb", "Sb", "Sb", "Sb", "Sb", "Sb", "Sb", "O", "O", "O", "O", "O", "O", "O", "O", "O", "O", "O", "O", "Sb", "Sb", "Sb", "Sb", "Ti", "Ti", "Ti", "Ti", "Ti", "Ti", "Ti", "Ti", "Ti", "Ti", "Al", "Al", "Al", "Al", "Al", "Al", "Al", "Al", "Al", "Al", "Ti", "Ti", "Ti", "Ti", "Ti", "Ti", "Ti", "Ti", "Ti", "Ti", "Al", "Al", "Al", "Al", "Al", "Al", "Al", "Al", "Al", "Al", "Ti", "Ti", "Ti", "Ti", "Ti", "Ti", "Ti", "Ti", "Ti", "Ti", "Al", "Al", "Al", "Al", "Al", "Al", "Al", "Al", "Al", "Al", "Ti", "Ti", "Ti", "Ti", "Ti", "Ti", "Ti", "Ti", "Ti", "Ti", "Al", "Al", "Al", "Al", "Al", "Al", "Al", "Al", "Al", "Al"], "positions_angstrom": [[-10.75, 0.976, 5.501], [-23.117, 0.976, 5.501], [-7.805, 3.672, 5.5], [-20.172, 3.672, 5.5], [-11.694, 4.693, 6.047], [-24.06, 4.693, 6.047], [-6.862, 1.998, 6.046], [-19.228, 1.998, 6.046], [-9.131, 0.167, 6.309], [-21.497, 0.167, 6.309], [-9.425, 2.862, 6.309], [-21.792, 2.862, 6.309], [-6.919, 4.584, 7.04], [-19.285, 4.584, 7.04], [-11.635, 1.888, 7.042], [-24.001, 1.888, 7.042], [-7.651, 0.999, 7.525], [-20.017, 0.999, 7.525], [-10.904, 3.694, 7.527], [-23.271, 3.694, 7.527], [-4.608, 4.412, 7.855], [-16.975, 4.412, 7.855], [-1.578, 1.716, 7.853], [-13.944, 1.716, 7.853], [-5.47, 0.794, 8.401], [-17.837, 0.794, 8.401], [-0.717, 3.489, 8.399], [-13.083, 3.489, 8.399], [-3.106, 5.287, 8.916], [-15.473, 5.287, 8.916], [-3.081, 2.593, 8.913], [-15.448, 2.593, 8.913], [-0.725, 0.786, 9.392], [-13.091, 0.786, 9.392], [-5.461, 3.481, 9.393], [-17.828, 3.481, 9.393], [-1.575, 4.426, 9.948], [-13.942, 4.426, 9.948], [-4.608, 1.731, 9.948], [-16.975, 1.731, 9.948], [-10.842, 0.997, 10.517], [-23.147, 0.902, 10.19], [-7.835, 3.753, 10.633], [-20.093, 3.728, 10.313], [-11.609, 4.616, 11.039], [-23.955, 4.547, 10.774], [-6.898, 2.074, 11.255], [-19.257, 1.976, 10.889], [-9.23, 0.224, 11.539], [-21.606, 0.126, 11.297], [-9.246, 2.918, 11.87], [-21.529, 2.841, 11.472], [-6.874, 4.754, 12.117], [-19.267, 4.704, 11.898], [-11.724, 1.928, 12.096], [-23.912, 1.856, 11.771], [-7.895, 1.17, 12.708], [-20.248, 1.128, 12.4], [-10.977, 3.71, 12.709], [-23.178, 3.633, 12.359], [-4.957, 4.372, 12.922], [-17.312, 4.56, 12.8], [-1.493, 1.644, 12.461], [-14.028, 1.835, 12.968], [-5.516, 0.426, 14.099], [-17.82, 1.072, 13.184], [-0.877, 3.465, 13.008], [-13.371, 3.711, 13.278], [-2.864, 4.346, 14.961], [-15.726, 5.374, 14.163], [-3.311, 1.906, 13.217], [-15.573, 2.664, 14.148], [-0.777, 0.835, 14.099], [-13.201, 1.304, 14.682], [-5.577, 3.086, 14.242], [-18.196, 4.038, 14.518], [-0.817, 4.398, 14.835], [-14.321, 4.197, 15.085], [-4.267, 1.733, 14.915], [-17.073, 1.472, 15.031], [-28.111, 4.292, 16.731], [-23.283, 4.192, 17.301], [-18.309, 4.126, 16.332], [-13.427, 4.156, 17.507], [-33.154, 4.205, 17.391], [-28.272, 6.962, 17.476], [-23.254, 6.882, 17.392], [-18.26, 6.852, 17.397], [-13.317, 6.812, 16.513], [-33.195, 6.897, 17.389], [-25.754, 5.603, 17.513], [-20.742, 5.532, 17.184], [-15.832, 5.496, 17.431], [-10.922, 5.527, 17.314], [-30.704, 5.587, 17.272], [-25.76, 2.847, 17.454], [-20.753, 2.818, 17.215], [-15.822, 2.86, 17.424], [-10.929, 2.824, 17.284], [-30.719, 2.876, 17.297], [-24.744, 4.211, 19.727], [-19.801, 4.195, 19.59], [-14.894, 4.188, 19.804], [-9.99, 4.191, 19.69], [-29.727, 4.207, 19.607], [-24.789, 6.908, 19.734], [-19.849, 6.888, 19.707], [-14.89, 6.884, 19.62], [-9.949, 6.886, 19.731], [-29.765, 6.903, 19.743], [-27.285, 5.548, 19.691], [-22.294, 5.54, 19.636], [-17.378, 5.535, 19.681], [-12.431, 5.554, 19.663], [-32.226, 5.544, 19.673], [-27.276, 2.88, 19.693], [-22.294, 2.86, 19.64], [-17.378, 2.846, 19.669], [-12.429, 2.823, 19.672], [-32.23, 2.861, 19.68], [-26.388, 4.2, 22.028], [-21.442, 4.2, 22.028], [-16.495, 4.2, 22.028], [-11.548, 4.2, 22.028], [-31.335, 4.2, 22.028], [-26.388, 6.895, 22.028], [-21.442, 6.895, 22.028], [-16.495, 6.895, 22.028], [-11.548, 6.895, 22.028], [-31.335, 6.895, 22.028], [-28.862, 5.548, 22.028], [-23.915, 5.548, 22.028], [-18.968, 5.548, 22.028], [-14.022, 5.548, 22.028], [-33.808, 5.548, 22.028], [-28.862, 2.853, 22.028], [-23.915, 2.853, 22.028], [-18.968, 2.853, 22.028], [-14.022, 2.853, 22.028], [-33.808, 2.853, 22.028], [-27.989, 4.2, 24.335], [-23.042, 4.2, 24.335], [-18.096, 4.2, 24.335], [-13.149, 4.2, 24.335], [-32.936, 4.2, 24.335], [-27.989, 6.895, 24.335], [-23.042, 6.895, 24.335], [-18.096, 6.895, 24.335], [-13.149, 6.895, 24.335], [-32.936, 6.895, 24.335], [-25.516, 5.548, 24.335], [-20.569, 5.548, 24.335], [-15.622, 5.548, 24.335], [-10.676, 5.548, 24.335], [-30.462, 5.548, 24.335], [-25.516, 2.853, 24.335], [-20.569, 2.853, 24.335], [-15.622, 2.853, 24.335], [-10.676, 2.853, 24.335], [-30.462, 2.853, 24.335]]}, "structure_relaxed_by_DFT": {"cell_angstrom": [[0.0, 5.39, 0.0], [-24.733, 0.0, 0.0], [0.0, 0.0, 29.835]], "elements": ["Sb", "Sb", "Sb", "Sb", "O", "O", "O", "O", "O", "O", "O", "O", "O", "O", "O", "O", "Sb", "Sb", "Sb", "Sb", "Sb", "Sb", "Sb", "Sb", "O", "O", "O", "O", "O", "O", "O", "O", "O", "O", "O", "O", "Sb", "Sb", "Sb", "Sb", "Sb", "Sb", "Sb", "Sb", "O", "O", "O", "O", "O", "O", "O", "O", "O", "O", "O", "O", "Sb", "Sb", "Sb", "Sb", "Sb", "Sb", "Sb", "Sb", "O", "O", "O", "O", "O", "O", "O", "O", "O", "O", "O", "O", "Sb", "Sb", "Sb", "Sb", "Ti", "Ti", "Ti", "Ti", "Ti", "Ti", "Ti", "Ti", "Ti", "Ti", "Al", "Al", "Al", "Al", "Al", "Al", "Al", "Al", "Al", "Al", "Ti", "Ti", "Ti", "Ti", "Ti", "Ti", "Ti", "Ti", "Ti", "Ti", "Al", "Al", "Al", "Al", "Al", "Al", "Al", "Al", "Al", "Al", "Ti", "Ti", "Ti", "Ti", "Ti", "Ti", "Ti", "Ti", "Ti", "Ti", "Al", "Al", "Al", "Al", "Al", "Al", "Al", "Al", "Al", "Al", "Ti", "Ti", "Ti", "Ti", "Ti", "Ti", "Ti", "Ti", "Ti", "Ti", "Al", "Al", "Al", "Al", "Al", "Al", "Al", "Al", "Al", "Al"], "positions_angstrom": [[-10.75, 0.976, 5.501], [-23.117, 0.976, 5.501], [-7.805, 3.672, 5.5], [-20.172, 3.672, 5.5], [-11.694, 4.693, 6.047], [-24.06, 4.693, 6.047], [-6.862, 1.998, 6.046], [-19.228, 1.998, 6.046], [-9.131, 0.167, 6.309], [-21.497, 0.167, 6.309], [-9.425, 2.862, 6.309], [-21.792, 2.862, 6.309], [-6.919, 4.584, 7.04], [-19.285, 4.584, 7.04], [-11.635, 1.888, 7.042], [-24.001, 1.888, 7.042], [-7.651, 0.999, 7.525], [-20.017, 0.999, 7.525], [-10.904, 3.694, 7.527], [-23.271, 3.694, 7.527], [-4.608, 4.412, 7.855], [-16.975, 4.412, 7.855], [-1.578, 1.716, 7.853], [-13.944, 1.716, 7.853], [-5.47, 0.794, 8.401], [-17.837, 0.794, 8.401], [-0.717, 3.489, 8.399], [-13.083, 3.489, 8.399], [-3.106, 5.287, 8.916], [-15.473, 5.287, 8.916], [-3.081, 2.593, 8.913], [-15.448, 2.593, 8.913], [-0.725, 0.786, 9.392], [-13.091, 0.786, 9.392], [-5.461, 3.481, 9.393], [-17.828, 3.481, 9.393], [-1.575, 4.426, 9.948], [-13.942, 4.426, 9.948], [-4.608, 1.731, 9.948], [-16.975, 1.731, 9.948], [-10.752, 0.985, 10.692], [-23.092, 0.911, 10.241], [-7.948, 3.686, 10.763], [-20.09, 3.723, 10.324], [-11.609, 4.615, 11.112], [-23.941, 4.564, 10.807], [-6.931, 2.027, 11.332], [-19.231, 1.962, 10.868], [-9.2, 0.163, 11.734], [-21.545, 0.115, 11.275], [-9.366, 2.854, 11.906], [-21.547, 2.816, 11.39], [-6.866, 4.657, 12.176], [-19.228, 4.67, 11.885], [-11.784, 1.892, 12.154], [-23.873, 1.849, 11.798], [-7.732, 1.045, 12.863], [-20.161, 1.082, 12.391], [-11.056, 3.66, 12.781], [-23.147, 3.633, 12.382], [-4.888, 4.33, 12.879], [-17.214, 4.534, 12.811], [-1.394, 1.634, 12.533], [-14.172, 1.791, 12.97], [-5.489, 0.538, 13.846], [-17.763, 1.05, 13.115], [-0.715, 3.434, 13.109], [-13.514, 3.68, 13.246], [-2.79, 4.384, 14.805], [-15.677, 5.348, 14.079], [-3.201, 1.915, 13.304], [-15.704, 2.626, 14.113], [-0.581, 0.742, 14.064], [-13.288, 1.288, 14.648], [-5.487, 3.148, 14.281], [-18.128, 4.033, 14.501], [-0.718, 4.377, 14.943], [-14.343, 4.195, 15.059], [-4.238, 1.702, 14.942], [-17.209, 1.513, 15.016], [-28.107, 4.286, 16.556], [-23.352, 4.186, 17.224], [-18.343, 4.127, 16.322], [-13.479, 4.147, 17.451], [-33.171, 4.208, 17.386], [-28.361, 6.944, 17.491], [-23.309, 6.869, 17.29], [-18.258, 6.848, 17.361], [-13.306, 6.813, 16.481], [-33.226, 6.9, 17.363], [-25.843, 5.593, 17.468], [-20.79, 5.528, 17.152], [-15.855, 5.483, 17.38], [-10.947, 5.529, 17.235], [-30.755, 5.578, 17.213], [-25.856, 2.841, 17.407], [-20.8, 2.812, 17.156], [-15.853, 2.856, 17.378], [-10.962, 2.823, 17.239], [-30.765, 2.882, 17.219], [-24.798, 4.21, 19.678], [-19.827, 4.19, 19.526], [-14.916, 4.188, 19.76], [-10.022, 4.189, 19.639], [-29.776, 4.208, 19.502], [-24.843, 6.91, 19.65], [-19.896, 6.884, 19.658], [-14.92, 6.884, 19.56], [-9.957, 6.884, 19.692], [-29.824, 6.905, 19.712], [-27.332, 5.55, 19.644], [-22.329, 5.532, 19.555], [-17.401, 5.535, 19.614], [-12.455, 5.549, 19.578], [-32.253, 5.541, 19.619], [-27.323, 2.878, 19.644], [-22.329, 2.856, 19.552], [-17.405, 2.842, 19.601], [-12.454, 2.827, 19.598], [-32.256, 2.863, 19.621], [-26.435, 4.198, 21.953], [-21.488, 4.198, 21.953], [-16.541, 4.198, 21.953], [-11.595, 4.198, 21.953], [-31.381, 4.198, 21.953], [-26.435, 6.893, 21.953], [-21.488, 6.893, 21.953], [-16.541, 6.893, 21.953], [-11.595, 6.893, 21.953], [-31.381, 6.893, 21.953], [-28.908, 5.546, 21.953], [-23.961, 5.546, 21.953], [-19.015, 5.546, 21.953], [-14.068, 5.546, 21.953], [-33.855, 5.546, 21.953], [-28.908, 2.851, 21.953], [-23.961, 2.851, 21.953], [-19.015, 2.851, 21.953], [-14.068, 2.851, 21.953], [-33.855, 2.851, 21.953], [-28.036, 4.198, 24.261], [-23.089, 4.198, 24.261], [-18.142, 4.198, 24.261], [-13.196, 4.198, 24.261], [-32.982, 4.198, 24.261], [-28.036, 6.893, 24.261], [-23.089, 6.893, 24.261], [-18.142, 6.893, 24.261], [-13.196, 6.893, 24.261], [-32.982, 6.893, 24.261], [-25.562, 5.546, 24.261], [-20.616, 5.546, 24.261], [-15.669, 5.546, 24.261], [-10.722, 5.546, 24.261], [-30.509, 5.546, 24.261], [-25.562, 2.851, 24.261], [-20.616, 2.851, 24.261], [-15.669, 2.851, 24.261], [-10.722, 2.851, 24.261], [-30.509, 2.851, 24.261]]}, "notes_on_the_results": {"warnings": ["The ceramic's highest atom, from which the height is taken, is one Sb that stands 0.28 Å higher than the top of the bare face. It needn't have risen alone.", "The ceramic itself would cleave for less than the work of adhesion, at 0.54 J/m².", "By PET-MAD's energies of known phases, these two would react, by 1.19 eV an atom. This is their contact before any new phase has grown."]}, "run_times": ["search of a film's placings with PET-MAD (160 atoms): 240 s on 16 vCPUs (AMD EPYC).", "r²SCAN+rVV10 relaxation of a slab, 5 runs (80 to 160 atoms): 33 to 683 s each on 16 vCPUs (AMD EPYC).", "r²SCAN+rVV10 levels of a slab (160 atoms): 74 s on 16 vCPUs (AMD EPYC)."]}